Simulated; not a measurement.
{"formula": "BN", "crystal": "cubic BN", "space_group": "F-43m", "property": "how much a point defect lowers the lattice thermal conductivity", "of": {"defect": "Li between the atoms", "charge": 1, "unpaired_electrons": 0, "masses_amu": {"Li": 6.9}, "1e20_per_cm3_as_percent_of_the_atoms": 0.059}, "series": ["Defects between the atoms in cubic BN, at a charge of +1, as scatterers of heat", "Li between the atoms in cubic BN, at each charge, as a scatterer of heat", "Li between the atoms in different crystals, at a charge of +1, as a scatterer of heat"], "method": {"programs": "VASP 6.6.1 for the forces, phono3py 4.13 for three-phonon scattering and the Boltzmann equation, FourPhonon 1.3 for four-phonon scattering, and our own scripts for the sum over the three lowest branches, isotope scattering (by Tamura's formula), relaxations, force constants and T-matrix", "steps": ["The defect's spin and starting structure were taken from a separate search of ours in VASP, among several structures. By that search's energies in r²SCAN, set against HSE06's band edges, this is its stable charge for Fermi levels from 0 to 5.68 eV above the valence-band top, in a gap of 5.79 eV.", "It was relaxed in r²SCAN in supercells of 64 and 216 sites, and from r²SCAN's structure in HSE06 and in PBEsol in 64, each at that method's own lattice constants, in a uniform background charge. Since one k-point can distort a defect in the small supercell, r²SCAN relaxed it there with 4 symmetric ones, and the force that one alone then leaves was taken out of the other two methods' relaxations. Its distances and stretching constants are given for the large supercell in r²SCAN, and for the small one in the other two.", "In each of those, force constants were calculated for the guest and its first neighbours, and for any far-moved or spin-bearing atoms and their neighbours, by moves of ±0.02 Å, with symmetry used for equivalent atoms. HSE06 and PBEsol take the change from the small supercell to the large one from r²SCAN. Further out, to about 7 Å, the change in the force constants comes from the defect's strain and the pure crystal's third-order constants.", "Each phonon's rate of scattering is the T-matrix's, which holds to all orders for one defect in an endless crystal (after Mingo and others, 2010). It's averaged over the defect's orientations, multiplied by the concentration, and added to the phonon's other rates. A rate that is given for a frequency is a weighted mean over the phonons within about 12% of it, each scaled to it as the fourth power (or within about 20% and as the square, for the pure crystal's). So near a sharp resonance it can be far from the rate at that very frequency. Mass and bonds interfere, so their separate parts don't add up to the whole. A resonance here is a frequency at which one scattering channel's phase shift rises through an odd multiple of π/2, where that channel scatters as strongly as it can. It may be sharp or very broad, and is counted only if the shift goes on by at least 0.1π before it falls back. The shifts are found with the crystal's spectrum smoothed over about 0.2% of its highest frequency, so a resonance that needs a sharper feature of that spectrum, such as a flat band's edge, isn't counted. In 200 tests on coarser grids of frequencies and wavevectors, 96% gave the same result within 3%. In the others the lowest resonance moved by up to 60%, or was found on only one grid.", "The pure crystal was relaxed in each method, at 0 K and with no thermal expansion. HSE06's was relaxed in r²SCAN with the hybrid's change in the forces and stress added, as found in a supercell of 64 atoms.", "Its harmonic force constants come from moving each atom by ±0.02 Å, in r²SCAN in a supercell of 216 atoms. HSE06's and PBEsol's are those, plus the method's own difference from r²SCAN in 64 atoms. Each supercell has one k-point, away from Γ, and a cutoff of 420 eV. The dipoles' long-range part has VASP's Born charges in PBEsol, and the electronic permittivity in r²SCAN from our DFT code. It's multiplied by 0.97 in HSE06 and 0.83 in PBEsol, as fitted to their distant force constants.", "Its third- and fourth-order constants were fitted to the forces in small, randomly shaken supercells, in r²SCAN and in PBEsol. HSE06 has no fit of its own. It takes r²SCAN's, with the third order multiplied by 1.06, the ratio of the two methods' cubic forces in one shaken supercell.", "The conductivity is the lattice's alone, with three-phonon, four-phonon and natural isotope scattering, and is a mean over directions unless one is named. Relaxation times were summed over a mesh of 29,791 wavevectors, except in the three lowest branches, which our own script summed over 6,000 distinct ones that crowd towards Γ. There the three- and four-phonon rates are interpolated, with the three-phonon ones near Γ calculated on meshes two and four times as fine. For longer waves than were calculated, both are taken to fall as the square of the frequency. What the full solution of the Boltzmann equation adds to the relaxation times' result was taken from a mesh of 9,261 wavevectors, and the tunnelling between branches was added."], "known_error": "This method missed our pass mark against measurements at 300 K. For 11 impurities that give few free carriers, r²SCAN's added thermal resistivity is typically off by a factor of 1.6, either way, where the mark was 1.5. The worst three are off by 2.5 to 3, and the conductivity itself typically by 22%. Of 21 pairs of their samples that differ clearly, 15 are in the right order. A twelfth impurity gave no result. No interstitial is in that check. It's much worse for dopants that give free carriers. For five in Si, 3C-SiC and GaN, the measured added resistivity is typically four times r²SCAN's, and can be far more, probably because the carriers' own scattering is left out. So these values aren't those of a crystal with that many free carriers. The change in the force constants is cut off beyond the nearest atoms, in every method alike. Against r²SCAN's own forces for a frozen sound wave, on ten dopants, that put the bonds' part of the scattering off by about 10% in the middle of the acoustic band, and by a typical factor of 1.5 (2.7 at worst) at the lowest frequencies tested, either way. Against published calculations of 12 defects, r²SCAN's added resistivity is within 40% for nine. For three shallow dopants it's about two to four times smaller than theirs, which we haven't explained."}, "results": {"r²SCAN": {"mean_conductivity_at_300_K_without_free_carriers_W_per_m_K": {"pure": 788, "1e17 per cm³": 788, "1e18 per cm³": 784, "1e19 per cm³": 752, "1e20 per cm³": 579, "1e21 per cm³": 296}, "defects_per_cm3_that_lower_it_by": {"a tenth": 2.5e+19, "half": 4.3e+20}, "with_1e20_defects_per_cm3": {"fall_at_300_K_percent": 27, "added_thermal_resistivity_at_300_K_m_K_per_kW": 0.46, "conductivity_at_300_K_with_part_of_the_scattering_W_per_m_K": {"the change of the bonds alone, as if the guest had no mass": 609}, "other_conductivities_W_per_m_K": {"at 200 K": {"pure": 1530, "with_defects": 1170}, "at 400 K": {"pure": 588, "with_defects": 425}, "at 600 K": {"pure": 414, "with_defects": 309}, "with boundaries that limit free paths to 20 nm, at 300 K": {"pure": 67.5, "with_defects": 59.3}, "with boundaries that limit free paths to 100 nm, at 300 K": {"pure": 216, "with_defects": 165}, "with boundaries that limit free paths to 1000 nm, at 300 K": {"pure": 535, "with_defects": 378}}, "below_which_half_of_the_heat_is_carried_by_relaxation_times_at_300_K": {"frequency_THz": {"pure": 11}, "free_path_nm": {"pure": 270}}, "mean_scattering_rates_of_phonons_at_300_K_per_ns": {"3 THz": {"by_the_defects": 0.037, "by_their_bonds_alone": 0.031, "in_the_pure_crystal": 5.4}, "4 THz": {"by_the_defects": 0.12, "by_their_bonds_alone": 0.1, "in_the_pure_crystal": 9.0}, "6 THz": {"by_the_defects": 0.63, "by_their_bonds_alone": 0.55, "in_the_pure_crystal": 19}, "8 THz": {"by_the_defects": 2.1, "by_their_bonds_alone": 1.8, "in_the_pure_crystal": 27}, "12 THz": {"by_the_defects": 13, "by_their_bonds_alone": 8.9, "in_the_pure_crystal": 39}, "16 THz": {"by_the_defects": 53, "by_their_bonds_alone": 34, "in_the_pure_crystal": 69}}}, "lowest_resonance": {"frequency_THz": 23}, "the_guest's_neighbours": [{"to": "4 N", "distance_Å": 1.62, "stretching_constant_eV_per_Å2": 15.1}, {"to": "6 B", "distance_Å": 1.9, "stretching_constant_eV_per_Å2": 6.9}], "principal_stiffnesses_against_moving_that_atom_alone_eV_per_Å2": {"Li": [28.8, 28.8, 28.8]}}, "HSE06": {"mean_conductivity_at_300_K_without_free_carriers_W_per_m_K": {"pure": 879, "1e17 per cm³": 878, "1e18 per cm³": 875, "1e19 per cm³": 842, "1e20 per cm³": 659, "1e21 per cm³": 342}, "defects_per_cm3_that_lower_it_by": {"a tenth": 2.7e+19, "half": 4.7e+20}, "with_1e20_defects_per_cm3": {"fall_at_300_K_percent": 25, "added_thermal_resistivity_at_300_K_m_K_per_kW": 0.38, "conductivity_at_300_K_with_part_of_the_scattering_W_per_m_K": {"the change of the bonds alone, as if the guest had no mass": 695}, "other_conductivities_W_per_m_K": {"at 200 K": {"pure": 1720, "with_defects": 1340}, "at 400 K": {"pure": 651, "with_defects": 479}, "at 600 K": {"pure": 460, "with_defects": 347}, "with boundaries that limit free paths to 20 nm, at 300 K": {"pure": 69.4, "with_defects": 61.7}, "with boundaries that limit free paths to 100 nm, at 300 K": {"pure": 226, "with_defects": 176}, "with boundaries that limit free paths to 1000 nm, at 300 K": {"pure": 579, "with_defects": 418}}, "below_which_half_of_the_heat_is_carried_by_relaxation_times_at_300_K": {"frequency_THz": {"pure": 11}, "free_path_nm": {"pure": 310}}, "mean_scattering_rates_of_phonons_at_300_K_per_ns": {"3 THz": {"by_the_defects": 0.03, "by_their_bonds_alone": 0.024, "in_the_pure_crystal": 4.7}, "4 THz": {"by_the_defects": 0.098, "by_their_bonds_alone": 0.08, "in_the_pure_crystal": 8.4}, "6 THz": {"by_the_defects": 0.52, "by_their_bonds_alone": 0.43, "in_the_pure_crystal": 16}, "8 THz": {"by_the_defects": 1.8, "by_their_bonds_alone": 1.4, "in_the_pure_crystal": 23}, "12 THz": {"by_the_defects": 11, "by_their_bonds_alone": 7.2, "in_the_pure_crystal": 35}, "16 THz": {"by_the_defects": 45, "by_their_bonds_alone": 29, "in_the_pure_crystal": 65}}}, "lowest_resonance": {"frequency_THz": 24}, "the_guest's_neighbours": [{"to": "4 N", "distance_Å": 1.61, "stretching_constant_eV_per_Å2": 15.6}, {"to": "6 B", "distance_Å": 1.89, "stretching_constant_eV_per_Å2": 7.2}], "principal_stiffnesses_against_moving_that_atom_alone_eV_per_Å2": {"Li": [29.3, 29.3, 29.3]}}, "PBEsol": {"mean_conductivity_at_300_K_without_free_carriers_W_per_m_K": {"pure": 844, "1e17 per cm³": 843, "1e18 per cm³": 840, "1e19 per cm³": 807, "1e20 per cm³": 626, "1e21 per cm³": 321}, "defects_per_cm3_that_lower_it_by": {"a tenth": 2.6e+19, "half": 4.5e+20}, "with_1e20_defects_per_cm3": {"fall_at_300_K_percent": 26, "added_thermal_resistivity_at_300_K_m_K_per_kW": 0.41, "conductivity_at_300_K_with_part_of_the_scattering_W_per_m_K": {"the change of the bonds alone, as if the guest had no mass": 660}, "other_conductivities_W_per_m_K": {"at 200 K": {"pure": 1640, "with_defects": 1260}, "at 400 K": {"pure": 626, "with_defects": 458}, "at 600 K": {"pure": 436, "with_defects": 330}, "with boundaries that limit free paths to 20 nm, at 300 K": {"pure": 69.5, "with_defects": 61.6}, "with boundaries that limit free paths to 100 nm, at 300 K": {"pure": 225, "with_defects": 174}, "with boundaries that limit free paths to 1000 nm, at 300 K": {"pure": 566, "with_defects": 404}}, "below_which_half_of_the_heat_is_carried_by_relaxation_times_at_300_K": {"frequency_THz": {"pure": 11}, "free_path_nm": {"pure": 290}}, "mean_scattering_rates_of_phonons_at_300_K_per_ns": {"3 THz": {"by_the_defects": 0.034, "by_their_bonds_alone": 0.028, "in_the_pure_crystal": 5.2}, "4 THz": {"by_the_defects": 0.11, "by_their_bonds_alone": 0.09, "in_the_pure_crystal": 9.2}, "6 THz": {"by_the_defects": 0.59, "by_their_bonds_alone": 0.49, "in_the_pure_crystal": 17}, "8 THz": {"by_the_defects": 2.0, "by_their_bonds_alone": 1.6, "in_the_pure_crystal": 23}, "12 THz": {"by_the_defects": 12, "by_their_bonds_alone": 8.2, "in_the_pure_crystal": 37}, "16 THz": {"by_the_defects": 49, "by_their_bonds_alone": 32, "in_the_pure_crystal": 69}}}, "lowest_resonance": {"frequency_THz": 23}, "the_guest's_neighbours": [{"to": "4 N", "distance_Å": 1.62, "stretching_constant_eV_per_Å2": 15.0}, {"to": "6 B", "distance_Å": 1.89, "stretching_constant_eV_per_Å2": 6.9}], "principal_stiffnesses_against_moving_that_atom_alone_eV_per_Å2": {"Li": [28.3, 28.3, 28.3]}}}, "agreement": "At 300 K, 1e20 of these defects per cm³ lower the mean conductivity by 27% in r²SCAN, 25% in HSE06 and 26% in PBEsol. So the methods roughly agree on the added resistivity, whose largest value is 1.20 times the smallest. The lowest resonance is at 23 THz in r²SCAN, 24 THz in HSE06 and 23 THz in PBEsol.", "structure": {"host": {"cell_in_Å": {"r²SCAN": {"a": 3.613}, "HSE06": {"a": 3.597}, "PBEsol": {"a": 3.607}}, "sites_in_r²SCAN": [["B", "4a", 0.0, 0.0, 0.0], ["N", "4c", 0.25, 0.25, 0.25]], "starting_structure": "a measured one from the Crystallography Open Database"}, "the_guest's_place_in_r²SCAN_as_fractions_of_the_cell": [0.5, 0.0, 0.0], "nearby_atoms_in_r²SCAN_in_Å_from_the_guest_with_x_along_a_and_y_in_the_plane_of_a_and_b": [["Li", 0.0, 0.0, 0.0], ["N", -0.94, 0.94, 0.94], ["N", 0.94, -0.94, 0.94], ["N", -0.94, -0.94, -0.94], ["N", 0.94, 0.94, -0.94], ["B", -1.9, 0.0, 0.0], ["B", 0.0, 1.9, 0.0], ["B", 0.0, 0.0, 1.9], ["B", 0.0, -1.9, 0.0], ["B", 1.9, 0.0, 0.0], ["B", 0.0, 0.0, -1.9]]}, "notes": {"on all the methods": ["These values are for this defect alone, spread at random, with no clusters or precipitates. The higher concentrations may be far more than the crystal can dissolve.", "A charged defect comes with free carriers or with other defects that balance its charge, and their own scattering is left out, as is any heat that carriers conduct. For a shallow dopant, the free carriers can scatter more than the dopant does.", "The charge's pull on the ions is included only within the supercell. In 16 tests in r²SCAN, carrying it on to 11 Å by Coulomb's law typically raised the added resistivity by about 10% (from −4 to +21%), so it's probably a little low here, unless other charges screen that pull. The rates at the lowest frequencies typically rose by half, and at most nearly threefold, while some others fell. In 56 more tests it moved the lowest resonance by over 10% in about a tenth, and at most by a factor of two.", "Spin–orbit coupling is left out.", "In r²SCAN, the added resistivity at 1e20 per cm³ changes by 1.2% without the finest mesh of wavevectors, by relaxation times.", "The pure crystal's own force constants and scattering rates were calculated once beforehand, in 86 core-hours, which the runs below leave out.", "VASP prints its BRMIX warning once in a charged cell's first, rough run, since that starts from neutral atoms' density. That one is harmless."]}, "run_times": ["r²SCAN relaxation in VASP (65 atoms): 153 s on 32 vCPUs (AMD EPYC).", "r²SCAN relaxation in VASP, 2 runs (65 to 217 atoms): 33 to 842 s each on 16 vCPUs (AMD EPYC).", "r²SCAN force constants in VASP, 3 runs (65 to 217 atoms): 326 to 1,608 s each on 16 vCPUs (AMD EPYC).", "the change in the force constants, and the supercell's stability, 4 runs: 1 to 3 s each on 4 vCPUs (AMD EPYC, Intel Xeon).", "the T-matrix, and the Boltzmann equation in phono3py, 3 runs: 247 to 361 s each on 16 vCPUs (AMD EPYC, Intel Xeon).", "the scattering's phase shifts, for any resonances, 3 runs: 93 to 98 s each on 16 vCPUs (AMD EPYC).", "HSE06 relaxation in VASP (65 atoms): 128 s on 16 vCPUs (AMD EPYC).", "HSE06 force constants in VASP (65 atoms): 555 s on 16 vCPUs (AMD EPYC).", "PBEsol relaxation in VASP (65 atoms): 24 s on 16 vCPUs (AMD EPYC).", "PBEsol force constants in VASP (65 atoms): 166 s on 16 vCPUs (AMD EPYC)."]}